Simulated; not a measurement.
{"formula": "UTe2Br2", "space_group": "C2/m", "property": "altermagnetism and spin splitting", "method": {"name": "r²SCAN+rVV10", "program": "dft", "known_error": "Its classing of a given order agreed with a second analysis for all 137 antiferromagnets in our tests, so it is as sure as the calculated order and structure."}, "notes": ["In the calculated order, spins are opposed in all of the U–U pairs at 4.16 Å and in none at 4.56 Å. The real crystal's pattern can be another.", "The values leave out spin–orbit coupling.", "The remaining notes are on the crystal's structure and ground state.", "A partly filled 5f shell has several states in r²SCAN, and a calculation can end in one that is up to 0.1 eV per atom above the lowest, with another gap and another ranking of the magnetic orders.", "The moments on uranium are the spins alone, without the orbital moment, which opposes the spin and is usually as large or larger. The real moments on uranium, and their order, may be quite different, or they may vanish.", "r²SCAN puts the filled 5f levels of uranium too high and the empty ones too low, so the real gap may be much wider than r²SCAN's, as it was by 1.5 to 2 eV in our tests of three dioxides.", "r²SCAN+rVV10 can choose the wrong magnetic order, or give one to a crystal that really has none."], "structure": {"cell": {"a": 7.239, "b": 13.854, "c": 7.379, "beta": 113.2}, "sites": [["U", "4g", 0, 0.1501, 0], ["Te", "4i", 0.1371, 0, 0.3545], ["Te", "4i", 0.3589, 0, 0.1319], ["Br", "8j", 0.2159, 0.2135, 0.7521]], "relaxed_in": "r²SCAN+rVV10", "starting_structure": "a calculated one, made by putting other elements into a structure from the Materials Project or the Crystallography Open Database and relaxing it with the learned potential PET-OMat"}, "values": {"is_altermagnet": false, "largest_spin_moment_within_a_sphere_μB": 2.15}, "ground_state": {"method": "r²SCAN+rVV10", "program": "dft", "energy_above_hull_meV_per_atom": 22, "magnetic_order": "antiferromagnetic"}, "notes_on_the_results": {"notes": ["It isn't an altermagnet, since a translation takes one spin's atoms to the other's, which makes the two spins' bands the same at every k-point. None of the orders that were searched is one."]}}